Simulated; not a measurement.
{"formula": "Ba6Pt3Sb", "space_group": "P2_1/m", "property": "electric field gradients and quadrupole couplings", "method": {"name": "r²SCAN", "program": "dft", "known_error": "These runs use's own PAW data, which differ from the ground state's."}, "notes": ["The gradients are for atoms at rest. Vzz is the tensor's principal value of largest size. A coupling is the size of eQVzz/h, for the isotope's tabulated quadrupole moment Q (Stone, IAEA, INDC(NDS)-0833, 2021). A site's number counts its element's sites in the structure's order.", "Spin–orbit coupling is left out, which can move the gradients at and beside Pt and Sb. In our tests it moved some heavy elements' by next to nothing, and Bi's in Bi₂Se₃ by over half."], "caution": "Some of these results are doubtful; see the notes after them.", "structure": {"cell": {"a": 12.887, "b": 4.735, "c": 13.299, "beta": 108.13}, "sites": [["Ba", "2e", 0.032, 0.25, 0.3935], ["Ba", "2e", 0.1034, 0.25, 0.9404], ["Ba", "2e", 0.3723, 0.25, 0.5382], ["Ba", "2e", 0.5785, 0.25, 0.9095], ["Ba", "2e", 0.7076, 0.25, 0.2421], ["Ba", "2e", 0.7777, 0.25, 0.7363], ["Pt", "2e", 0.0513, 0.25, 0.164], ["Pt", "2e", 0.3413, 0.25, 0.9153], ["Pt", "2e", 0.8157, 0.25, 0.5022], ["Sb", "2e", 0.4485, 0.25, 0.3008]], "relaxed_in": "r²SCAN", "starting_structure": "a calculated one from the Alexandria database"}, "values": {"sites": {"Ba1": {"Vzz_1e21_V_per_m2": -1.86, "asymmetry": 0.69, "isotope": "137Ba", "quadrupole_coupling_size_MHz": 10.6, "highest_NQR_line_MHz": 5.71}, "Ba2": {"Vzz_1e21_V_per_m2": -2.33, "asymmetry": 0.97, "isotope": "137Ba", "quadrupole_coupling_size_MHz": 13.3, "highest_NQR_line_MHz": 7.64}, "Ba3": {"Vzz_1e21_V_per_m2": 7.5, "asymmetry": 0.3, "isotope": "137Ba", "quadrupole_coupling_size_MHz": 42.8, "highest_NQR_line_MHz": 21.7}, "Ba4": {"Vzz_1e21_V_per_m2": 12.0, "asymmetry": 0.16, "isotope": "137Ba", "quadrupole_coupling_size_MHz": 68.4, "highest_NQR_line_MHz": 34.3}, "Ba5": {"Vzz_1e21_V_per_m2": -2.75, "asymmetry": 0.33, "isotope": "137Ba", "quadrupole_coupling_size_MHz": 15.7, "highest_NQR_line_MHz": 7.98}, "Ba6": {"Vzz_1e21_V_per_m2": 10.2, "asymmetry": 0.06, "isotope": "137Ba", "quadrupole_coupling_size_MHz": 58.0, "highest_NQR_line_MHz": 29.0}, "Pt1": {"Vzz_1e21_V_per_m2": -9.75, "asymmetry": 0.47, "Vzz_axis": "at 70° to its shortest bond (to Ba)"}, "Pt2": {"Vzz_1e21_V_per_m2": -5.3, "asymmetry": 0.89, "Vzz_axis": "at 59° to its shortest bond (to Ba)"}, "Pt3": {"Vzz_1e21_V_per_m2": -11.8, "asymmetry": 0.63, "Vzz_axis": "towards a neighbouring Ba"}, "Sb": {"Vzz_1e21_V_per_m2": -5.89, "asymmetry": 0.46, "isotope": "121Sb", "quadrupole_coupling_size_MHz": 77.3, "highest_NQR_line_MHz": 22.3}}}, "ground_state": {"method": "r²SCAN", "program": "dft", "energy_above_hull_meV_per_atom": 36, "magnetic_order": "none"}, "notes_on_the_results": {"notes": ["By Löwdin's projections in the DFT code, Pt1's d orbitals hold 9.24 electrons, and dxy + dx²−y² − (dxz + dyz)/2 − dz² is −0.03, with z along the axis of Vzz; Pt2's d orbitals hold 9.24 electrons, and dxy + dx²−y² − (dxz + dyz)/2 − dz² is −0.01, with z along the axis of Vzz; Pt3's d orbitals hold 9.24 electrons, and dxy + dx²−y² − (dxz + dyz)/2 − dz² is 0.00, with z along the axis of Vzz. These counts move charge from anions to cations, so they compare only between sites with like neighbours, and to about 0.03 electron. A positive imbalance makes Vzz more positive, but uneven p orbitals, which aren't counted, often outweigh it.", "The gradient at Pt1, Pt2 and Pt3 is what is left of large parts that cancel.", "At Ba1, Ba2, Ba3, Ba4, Ba5, Ba6 and Sb, a coarser mesh of k-points may change the gradient by up to a quarter, or by 0.04 × 10²¹ V/m² where it is small.", "We haven't compared a gradient at Pt1, Pt2 and Pt3 with measurement, so the known error doesn't cover it.", "Where the asymmetry is near 1, Vzz's sign and axis say little."]}, "run_times": {"this_property": ["r²SCAN single point with electric field gradients (20 atoms, 264 k-points): 59 s on 16 vCPUs (Intel Xeon).", "r²SCAN single point with electric field gradients on a coarser k-mesh as a check (20 atoms, 120 k-points): 2.0 min on 4 vCPUs (Intel Xeon).", "r²SCAN single point (20 atoms, 120 k-points): 75 s on 16 vCPUs (Intel Xeon).", "Together these used 44 vCPU-minutes."]}}